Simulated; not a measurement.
{"formula": "Sr3Fe2TeO9", "space_group": "P-3c1", "property": "electric field gradients and quadrupole couplings", "method": {"name": "r²SCAN+U (U = 2.5 eV on Fe)", "program": "dft", "known_error": "In our tests on 74 crystals, none a known magnet or with a U, 83 quadrupole couplings lay typically 10% from the measured ones, but small ones can be far off, and in four salts with nearly degenerate d orbitals Fe's Mössbauer splittings were mostly 1.6 to 3 times too large."}, "notes": ["The gradients are for atoms at rest. Vzz is the tensor's principal value of largest size. A coupling is the size of eQVzz/h, for the isotope's tabulated quadrupole moment Q (Stone, IAEA, INDC(NDS)-0833, 2021). A site's number counts its element's sites in the structure's order.", "Spin–orbit coupling is left out, which can move the gradients at and beside Te. In our tests it moved some heavy elements' by next to nothing, and Bi's in Bi₂Se₃ by over half.", "The gradients are those of the magnetic state, whose order, uneven filling of the orbitals or slight distortion can give a site a gradient or an asymmetry that the structure's symmetry forbids. Where it makes a site's atoms differ, the largest is given. An NQR line leaves out the hyperfine field of that order, which would split it.", "The remaining notes are on the crystal's structure and ground state.", "In our tests on oxides, the gap in r²SCAN with a U missed measured ones by 0.5 eV on average, and was about as often too wide as too narrow.", "r²SCAN+U can choose the wrong magnetic order, or give one to a crystal that really has none."], "values": {"sites": {"Sr1": {"Vzz_1e21_V_per_m2": 3.19, "asymmetry": 0.0, "isotope": "87Sr", "quadrupole_coupling_size_MHz": 23.6, "highest_NQR_line_MHz": 3.93}, "Sr2": {"Vzz_1e21_V_per_m2": 1.26, "asymmetry": 0.0, "isotope": "87Sr", "quadrupole_coupling_size_MHz": 9.29, "highest_NQR_line_MHz": 1.55}, "Fe": {"Vzz_1e21_V_per_m2": 2.08, "asymmetry": 0.0}, "Te": {"Vzz_1e21_V_per_m2": 0.65, "asymmetry": 0.0}, "O1": {"Vzz_1e21_V_per_m2": 6.04, "asymmetry": 0.1, "Vzz_axis": "towards a neighbouring Fe", "isotope": "17O", "quadrupole_coupling_size_MHz": 3.74, "highest_NQR_line_MHz": 1.12}, "O2": {"Vzz_1e21_V_per_m2": 11.7, "asymmetry": 0.03, "Vzz_axis": "along its bonds to Fe and Te", "isotope": "17O", "quadrupole_coupling_size_MHz": 7.25, "highest_NQR_line_MHz": 2.17}}}, "structure": {"cell": {"a": 5.596, "c": 13.686}, "sites": [["Sr", "2a", 0, 0, 0.25], ["Sr", "4d", "1/3", "2/3", 0.0886], ["Fe", "4d", "1/3", "2/3", 0.3246], ["Te", "2b", 0, 0, 0], ["O", "6f", 0.4642, 0, 0.25], ["O", "12g", 0.1238, 0.3227, 0.9197]], "relaxed_in": "r²SCAN+U (U = 2.5 eV on Fe)", "starting_structure": "a calculated one from the Open Quantum Materials Database"}, "ground_state": {"method": "r²SCAN+U", "program": "dft", "energy_above_hull_meV_per_atom": 0, "magnetic_order": "antiferromagnetic"}, "notes_on_the_results": {"notes": ["By Löwdin's projections, O1's p orbital along the axis of Vzz holds 1.62 electrons, and the two across it 1.74 each on average; O2's p orbital along the axis of Vzz holds 1.52 electrons, and the two across it 1.79 each on average. These counts move charge from anions to cations, so they compare only between sites with like neighbours, and to about 0.03 electron. In our tests such counts followed large changes of a gradient, but not always those of about 10%."]}, "run_times": {"this_property": ["r²SCAN+U single point with electric field gradients (30 atoms, 144 k-points, spin-polarised): 49 s on 16 vCPUs (AMD EPYC).", "r²SCAN+U single point (30 atoms, 144 k-points, spin-polarised): 58 s on 16 vCPUs (Intel Xeon).", "Together these used 29 vCPU-minutes."]}}